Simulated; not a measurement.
{"formula": "FePd8Cu2", "space_group": "C2/m", "property": "magnetic moments under pressure", "method": {"name": "r²SCAN, from cells of slightly less and more volume with the shape and atoms relaxed, at 0 K", "program": "dft", "known_error": "In our tests of r²SCAN on three strongly magnetic metals, the net moment's fall with pressure was within 12% of the measured one in two of them, but three times too small in YFe₂, and in 29 crystals whose d ln m/d ln V was 1 or more, another meta-GGA found no magnetic order in half, and typically differed by a factor of two in the rest."}, "notes": ["The remaining notes are on the crystal's structure and ground state.", "r²SCAN puts the magnetic metals Cr, Fe and Co too low in energy beside many of their compounds, so one that has been made can seem unstable, most of all where that element is among its competing phases.", "r²SCAN can give a metal moments that are too large, or that the real one lacks, and can choose the wrong order."], "values": {"log_moment_slope_with_log_volume": 0.21, "hydrostatic_bulk_modulus_GPa": 179}, "structure": {"cell": {"a": 13.71, "b": 3.898, "c": 6.08, "beta": 106.31}, "sites": [["Fe", "2a", 0, 0, 0], ["Pd", "4i", 0.0952, 0, 0.4522], ["Pd", "4i", 0.1802, 0, 0.9148], ["Pd", "4i", 0.3607, 0, 0.8106], ["Pd", "4i", 0.4544, 0, 0.2682], ["Cu", "4i", 0.2736, 0, 0.364]], "relaxed_in": "r²SCAN", "starting_structure": "a calculated one from the Alexandria database"}, "ground_state": {"method": "r²SCAN", "program": "dft", "energy_above_hull_meV_per_atom": 20, "magnetic_order": "ferromagnetic"}, "notes_on_the_results": {"notes": ["With 2% less and more volume (steps of 0.02 in ln V), and the shape and atoms relaxed, in the same magnetic order, the pressure changes by +3.78 and −3.40 GPa, which is a bulk modulus of 179 GPa. Each 1% of volume changes a by 0.33%, b by 0.35% and c by 0.32%, and the angles too.", "The integral of the spin density's size, which is 0.56 μB per atom, changes by −0.47% when squeezed and by +0.38% when stretched, so d ln m/d ln V is 0.21. The net moment changes by −0.022 and +0.017 μB per formula unit."]}, "run_times": {"this_property": ["r²SCAN relaxation in a fixed cell, 9 runs (11 atoms, 600 k-points, spin-polarised): from 46 s (1 step) to 2.0 min (3 steps) on 16 vCPUs (Intel Xeon), summing to 13 min."]}}